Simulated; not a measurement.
{"formula": "Li2CuF4", "space_group": "P4_122", "property": "effective masses", "method": {"name": "r²SCAN without spin–orbit coupling or phonons, as the bare bands' conductivity masses, averaged over each edge's carriers at 300 K", "program": "The DFT code and BoltzTraP2 26.3.1"}, "notes": ["A carrier's mass is the harmonic mean over directions.", "The distance to the next band is the least at one k-point, among the states within 0.1 eV of the edge.", "The moments are held in their order, which a real crystal may have lost at 300 K. Another order, even of nearly the same energy, can halve or double a heavy mass.", "Values are capped at 50 mₑ. A heavier mass is only rough, and the interpolation's noise can make it far too light.", "The remaining notes are on the crystal's structure and ground state.", "r²SCAN can choose the wrong magnetic order, or give one to a crystal that really has none."], "caution": "Some of these results are doubtful; see the notes after them.", "values": {"electron_mass_mₑ": "over 50", "electron_masses_by_direction_mₑ": {"in the ab plane": "over 50", "along c": "over 50"}, "electron_density_of_states_mass_mₑ": 35, "effective_density_of_conduction_states_at_300_K_per_cm3": 5.2e+21, "distance_to_the_next_conduction_band_of_its_spin_eV": 0.0, "hole_mass_mₑ": "over 50", "hole_masses_by_direction_mₑ": {"in the ab plane": "over 50", "along c": "over 50"}, "hole_density_of_states_mass_mₑ": 34, "effective_density_of_valence_states_at_300_K_per_cm3": 5.1e+21, "distance_to_the_next_valence_band_of_its_spin_eV": 0.0}, "structure": {"cell": {"a": 5.691, "c": 8.89}, "sites": [["Li", "4a", 0, 0.2357, 0], ["Li", "4c", 0.2551, 0.2551, 0.375], ["Cu", "4b", 0.5, 0.2361, 0], ["F", "8d", 0.0073, 0.2546, 0.7587], ["F", "8d", 0.2561, 0.4701, 0.0058]], "relaxed_in": "r²SCAN", "starting_structure": "a calculated one from the Alexandria database"}, "ground_state": {"method": "r²SCAN", "program": "dft", "energy_above_hull_meV_per_atom": 8, "magnetic_order": "antiferromagnetic"}, "notes_on_the_results": {"notes": ["Electrons: 95 mₑ in the ab plane and 540 along c, with a harmonic mean of 130. Their density-of-states mass, with all bands and valleys, is 34.9 mₑ. At the edge's own wavevector, the next band of its spin lies 0.02 eV higher. Among the states within 0.1 eV of the edge, that vertical distance falls to zero.", "Holes: 3100 mₑ in the ab plane and 52 along c, with a harmonic mean of 150. Their density-of-states mass, with all bands and valleys, is 34.4 mₑ. At the edge's own wavevector, the next band of its spin lies 0.04 eV lower. Among the states within 0.1 eV of the edge, that vertical distance falls to zero.", "The gap of these bands, 1.63 eV, is well under HSE06's, 5.03, but HSE06 can overstate the gaps of such compounds, so either may be the nearer.", "The magnetic cell is twice as large as the crystal's primitive cell. That folds the bands, so the next band can be the same one, brought from another wavevector.", "The interpolation failed our checks on a uniform k-mesh of 125 points, so these masses are from one of 250, with any finer points near the band edges.", "The remaining notes are on the crystal's structure and ground state.", "Without a U, the gap in r²SCAN of a compound with moments on an open d shell can be several times too narrow."], "on_the_method": {"known_error": "We have no test on magnets or on bands as narrow as its electrons' and holes', whose masses depend strongly on the functional, and whose real carriers often hop as small polarons."}}, "run_times": {"this_property": ["r²SCAN single point with band energies, 14 runs (56 atoms, 96 k-points, spin-polarised): from 45 s (bands at 8 k-points) to 8.4 min (bands at 160 k-points) on 16 vCPUs (Intel Xeon), summing to 53 min.", "BoltzTraP2, band interpolation and Boltzmann transport, 2 runs (56 atoms, 16 bands): 5 s (18 irreducible k-points) and 6 s (81 irreducible k-points) on 4 vCPUs.", "Together these used 14 vCPU-hours."]}}